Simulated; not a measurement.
{"title": "Electromigration barriers: the Al adatom on CuAl2(211)", "crystal": {"formula": "CuAl2", "structure": "θ phase", "space group": "I4/mcm (140)", "r²SCAN conventional cell's edges in Å, and its angles": [6.002, 6.002, 4.799, 90.0, 90.0, 90.0]}, "face": "An ideal cut, bare and relaxed, with no search for a reconstruction or segregation. It has Al outermost. Of this plane's 5 ideal cuts it's the lowest in r²SCAN, at the exact composition. Those cuts are all between whole layers. A face with only part of its top layer wasn't among them, and can be lower.", "method": "Plane-wave PAW DFT, in a periodic slab of 92 atoms, 7.6 Å thick, with its lowest layers held, about 15 Å of vacuum and a dipole correction, at the perfect crystal's lattice at 0 K, with no spin–orbit coupling or zero-point energy. The learned potential PET-MAD proposed the starting structures, and gives none of the values. Structures and vibrations are r²SCAN's, without spin, with 0.25 eV of Gaussian smearing and k-points about 0.20 Å⁻¹ apart. Energies are single points on an interpolated mesh that is twice as fine, extrapolated from 0.15 eV of smearing to none, each with a search for lower electronic and magnetic states at 0.41 Å⁻¹. PBEsol and RPBE take those structures, scaled to their own volumes of the crystal. The smooth cutoff's middle is 450 eV in r²SCAN and 360 eV in the others. The vibrations of the saddle of hop 6 were run separately, in 9 minutes on an H100, and aren't among its listed runs.", "lab_check": "This method missed its lab check. The main method differed from 11 measured barriers of a metal's own adatom, on faces of Al, Cu, Ir, Rh and W, by 22% on average (9 too high), and gave no value for 1 more. Our limit for passing is 20%. Vacancies, formation energies and compounds' faces are unchecked.", "our_tests": "In r²SCAN, on pure metals, larger slabs moved 47 defects' easiest barriers on average by 5% of their mean size (0.29 eV at most, and 8 by over 10%), their formation energies by 10% (0.22 eV, and 22), and 39 activation energies by 4% (0.28 eV, and 7). Denser k-points moved barriers and activation energies by under 1% on average, and δD's prefactor by up to twofold. Compounds' faces weren't tested so. A search can miss a lower form or route. ", "about": "As this defect travels it carries 1 Al atom with it. A migration barrier is the highest saddle of the lowest route found on which the defect advances without end, over the lowest form that has the same atoms, which needn't lie on that route. How much it carries depends on its number too, so the activation energy adds its formation energy, with atoms taken from or given to the bulk. That is an effective energy at 300 °C, with the chemical potentials that the bulk's single defects set at the exact composition. δD is its number per area in equilibrium, with its vibrations' entropy, times its diffusion coefficient and an atom's volume, on a terrace with no steps or thermal expansion. Neither δD nor the activation energy is given where it forms for under 0.15 eV in this slab, since a face with so cheap a defect wouldn't stay as it was cut. Rates are from classical harmonic transition-state theory, with the forms in equilibrium with each other, and are poor for barriers under about 0.15 eV. All methods use r²SCAN's vibrations of all the free atoms, in which any mode under 0.7 THz counts as that, but for a saddle's unstable one. Diffusion is that of a walk on the listed hops. A hop with no prefactor of its own takes that of r²SCAN's limiting one, and a form with no vibrations of its own takes the entropy of r²SCAN's lowest. The walk's count of parallel paths can be threefold off. The temperatures stand for a working chip, an accelerated test and the hottest step in making its wiring, at zero pressure. The current's force isn't calculated here. Lengths are in Å, volumes in Å³, charges in e and moments in μB. Bader charges are rough, and are left out where the program found their basins unstable.", "search": {"about": "The potential tried the extra atom's hops, alone and in exchange with a neighbour. The defect could have at most two further misplaced atoms or empty sites, within about 5 Å, and no deeper than 1.6 Å. It sought no saddle over 7 eV. r²SCAN screened the likely hops by single points, and refined the lowest routes by climbing-image elastic bands.", "on the potential": {"forms": 7, "elastic bands": 72}, "in r²SCAN": {"single points": 26, "relaxations": 5, "elastic bands": 9}}, "supercell": [[11.0825, -7.5683, 0.0], [8.4187, 7.5683, 0.0], [0.0, 0.0, 23.0]], "top layers of the clean face, in r²SCAN": {"Al": {}, "Cu": {}}, "forms, with energies over each method's lowest": [{"form": 1, "energy, eV": {"r²SCAN": 0.0, "PBEsol": 0.0, "RPBE": 0.0}, "in r²SCAN": {"parts": [{"part": "Al adatom", "height over the top": 0.97, "straight beneath": "Al, 2.9 down", "neighbours": {"Cu": "1 at 2.53", "Al": "3 at 2.67, 1 at 2.76, 1 at 2.89"}}], "structure": {"elements, in order": "Al20Cu12Al45Cu16", "positions": [[1.8424, 0.4244, 6.7126], [14.1107, -1.5122, 7.0334], [12.9296, -4.1057, 7.1379], [4.3648, 1.526, 7.4587], [10.4119, -3.6848, 9.0552], [6.7177, 0.4244, 6.7126], [7.9035, 6.0561, 7.0334], [6.7224, 3.4626, 7.1379], [9.2401, 1.526, 7.4587], [15.2872, -3.6848, 9.0552], [11.593, 0.4244, 6.7126], [4.3601, -1.5122, 7.0334], [11.5977, 3.4626, 7.1379], [14.1154, 1.526, 7.4587], [9.08, 3.8835, 9.0552], [16.4683, 0.4244, 6.7126], [9.2354, -1.5122, 7.0334], [8.0543, -4.1057, 7.1379], [10.572, -6.0423, 7.4587], [5.5366, -3.6848, 9.0552], [10.4919, -3.6737, 6.5], [11.6731, -1.9442, 7.6713], [12.8542, -0.2146, 8.8426], [15.3672, -3.6737, 6.5], [16.5484, -1.9442, 7.6713], [17.7295, -0.2146, 8.8426], [9.16, 3.8946, 6.5], [10.3412, 5.6241, 7.6713], [3.1036, -0.2146, 8.8426], [5.6166, -3.6737, 6.5], [6.7978, -1.9442, 7.6713], [7.9789, -0.2146, 8.8426], [12.9522, -5.6365, 9.3291], [10.4277, -0.6146, 9.4382], [12.9417, -2.5838, 9.7424], [12.8017, -0.22, 11.3527], [10.4447, -2.1547, 11.5737], [14.1137, -4.7083, 11.6458], [11.7626, -6.6605, 12.1769], [11.8654, -4.3833, 13.7242], [3.0785, 1.3427, 13.865], [11.5892, -1.1112, 13.8778], [14.4653, -3.3085, 14.0832], [6.7317, 1.9343, 9.3454], [15.2996, -0.6213, 9.4381], [6.7262, 4.9991, 9.7695], [17.6783, -0.2137, 11.392], [15.3151, -2.1419, 11.5828], [7.9084, 2.9111, 11.6012], [5.544, 0.9139, 12.1847], [5.7619, 3.1146, 13.7639], [7.9129, 1.3553, 13.7976], [16.4579, -1.052, 13.8677], [8.2723, 4.1676, 14.0751], [11.6171, 1.9365, 9.3415], [9.0938, 6.949, 9.4321], [11.6061, 4.9962, 9.7559], [3.0499, -0.2125, 11.3684], [9.1183, 5.4445, 11.5914], [12.7981, 2.8938, 11.6087], [10.4381, 0.909, 12.1562], [10.6865, 3.1113, 13.7663], [12.8274, 1.3622, 13.8089], [1.9045, -1.1796, 13.9294], [13.1602, 4.2552, 14.091], [16.5059, 1.9315, 9.3645], [5.548, -0.6166, 9.4292], [8.0675, -2.5877, 9.7381], [7.9174, -0.2131, 11.3535], [5.581, -2.1403, 11.5652], [9.2801, -4.713, 11.7155], [15.2988, 0.8987, 12.1772], [7.1246, -4.4538, 13.7766], [9.3175, -6.1498, 14.0186], [6.7493, -1.1424, 13.8841], [9.5316, -3.1972, 14.1516], [0.6337, 0.8868, 15.0631], [4.3194, 1.5133, 9.9924], [11.7143, -4.3239, 11.1302], [12.8899, -2.5678, 12.2925], [14.0527, -0.8094, 13.5435], [9.1955, 1.5219, 9.9828], [5.4811, 3.2535, 11.1806], [6.6956, 5.0233, 12.3289], [7.8832, 6.7368, 13.6186], [14.0794, 1.5129, 9.979], [10.3683, 3.2564, 11.1782], [11.5736, 5.017, 12.2952], [4.3587, -0.8222, 13.5284], [10.5222, -6.063, 10.0137], [6.8488, -4.3386, 11.182], [8.0314, -2.5557, 12.2624], [9.1914, -0.769, 13.5295]]}}}, {"form": 2, "energy, eV": {"r²SCAN": 0.52, "PBEsol": 0.53, "RPBE": 0.4}, "in r²SCAN": {"parts": [{"part": "Al adatom", "height over the top": 1.42, "straight beneath": "no atom", "neighbours": {"Al": "1 at 2.61, 2 at 2.65, 1 at 2.83", "Cu": "1 at 3.15"}}]}}, {"form": 3, "energy, eV": {"r²SCAN": 0.63, "PBEsol": 0.7, "RPBE": 0.56}, "in r²SCAN": {"parts": [{"part": "Al adatom", "height over the top": 1.66, "straight beneath": "Al, 3.9 down", "neighbours": {"Al": "2 at 2.52, 1 at 2.87, 1 at 2.92"}}]}}], "hops, with energies likewise": [{"hop": 1, "from form": 1, "to form": 2, "moves": ["Al goes 2.37 Å, from off the sites to Al's site", "Al goes 2.31 Å, from Al's site to off the sites"], "saddle, eV": {"r²SCAN": 0.73, "PBEsol": 0.75, "RPBE": 0.63}}, {"hop": 2, "from form": 1, "to form": 1, "moves": ["Al goes 2.75 Å, from off the sites to Al's site", "Al goes 2.74 Å, from Al's site to off the sites"], "saddle, eV": {"r²SCAN": 0.78, "PBEsol": 0.73, "RPBE": 0.68}, "r²SCAN Vineyard prefactor from form 1, THz": 58.0}, {"hop": 3, "from form": 3, "to form": 2, "moves": ["Al goes 2.3 Å, from off the sites to Al's site", "Al goes 2.26 Å, from Al's site to Al's site", "Al goes 2.2 Å, from Al's site to off the sites"], "saddle, eV": {"r²SCAN": 0.84, "PBEsol": 0.88, "RPBE": 0.75}, "note": "To within 0.15 Å, its saddle is also that of hop 4, and they share its rate in the diffusion."}, {"hop": 4, "from form": 3, "to form": 1, "moves": ["Al goes 2.76 Å, from Al's site to off the sites", "Al goes 2.38 Å, from off the sites to Al's site"], "saddle, eV": {"r²SCAN": 0.84, "PBEsol": 0.88, "RPBE": 0.75}, "note": "To within 0.15 Å, its saddle is also that of hop 3, and they share its rate in the diffusion."}, {"hop": 5, "from form": 2, "to form": 1, "moves": ["Al goes 2.45 Å, from Al's site to off the sites", "Al goes 2.43 Å, from off the sites to Al's site"], "saddle, eV": {"r²SCAN": 1.0, "PBEsol": 0.98, "RPBE": 0.78}, "r²SCAN Vineyard prefactor from form 1, THz": 68.0}, {"hop": 6, "from form": 2, "to form": 3, "moves": ["Al goes 2.54 Å, from off the sites to Al's site", "Al goes 2.09 Å, from Al's site to off the sites", "Al swings aside and back"], "saddle, eV": {"r²SCAN": 1.06, "PBEsol": 1.11, "RPBE": 0.92}, "r²SCAN Vineyard prefactor from form 1, THz": 16.0}, {"hop": 7, "from form": 2, "to form": 2, "moves": ["Al goes 4.88 Å"], "saddle, eV": {"r²SCAN": 1.06, "PBEsol": 1.02, "RPBE": 0.87}}], "directions": {"along [-111]": {"the hops in one period of r²SCAN's route, each in some orientation and sense": [2], "limiting hop": {"r²SCAN": 2, "PBEsol": 2, "RPBE": 2}, "migration barrier, eV": {"r²SCAN": 0.78, "PBEsol": 0.73, "RPBE": 0.68, "spread": "0.10 eV, or 14% of their mean size"}, "activation energy, with its formation, eV": {"PBEsol": 0.9, "RPBE": 0.86, "spread": "0.04 eV, or 5% of their mean size"}, "rates": {"r²SCAN unstable mode, i THz": 1.8, "r²SCAN Vineyard prefactor from form 1, in the fixed cell, THz": 58.0, "log10 of the passages over one such saddle each way, per second, over the number of defects in the lowest form": {"100 °C": {"r²SCAN": 3.2, "PBEsol": 3.9, "RPBE": 4.6, "spread": 1.4}, "300 °C": {"r²SCAN": 6.9, "PBEsol": 7.3, "RPBE": 7.8, "spread": 0.9}, "400 °C": {"r²SCAN": 7.9, "PBEsol": 8.3, "RPBE": 8.7, "spread": 0.8}}}, "log10 of the defect's own diffusion coefficient at 300 °C, in cm²/s": {"r²SCAN": -7.7, "PBEsol": -7.3, "RPBE": -6.8}, "log10 of δD, in cm³/s": {"100 °C": {"PBEsol": -21.1, "RPBE": -20.5, "spread": 0.6}, "300 °C": {"PBEsol": -16.8, "RPBE": -16.4, "spread": 0.4}, "400 °C": {"PBEsol": -15.6, "RPBE": -15.3, "spread": 0.3}}, "limiting saddle, in r²SCAN": {"moving atoms": [{"element": "Al", "off the straight line": 0.45, "neighbours": {"Cu": "1 at 2.50", "Al": "1 at 2.52, 1 at 2.59, 1 at 2.85, 1 at 3.00"}}, {"element": "Al", "off the straight line": 0.58, "neighbours": {"Al": "2 at 2.58, 1 at 2.63, 1 at 2.68, 1 at 3.07, 1 at 3.10", "Cu": "2 at 2.78"}}], "structure": {"elements, in order": "Al20Cu12Al45Cu16", "positions": [[1.8424, 0.4244, 6.7126], [14.1107, -1.5122, 7.0334], [12.9296, -4.1057, 7.1379], [4.3648, 1.526, 7.4587], [10.4119, -3.6848, 9.0552], [6.7177, 0.4244, 6.7126], [7.9035, 6.0561, 7.0334], [6.7224, 3.4626, 7.1379], [9.2401, 1.526, 7.4587], [15.2872, -3.6848, 9.0552], [11.593, 0.4244, 6.7126], [4.3601, -1.5122, 7.0334], [11.5977, 3.4626, 7.1379], [14.1154, 1.526, 7.4587], [9.08, 3.8835, 9.0552], [16.4683, 0.4244, 6.7126], [9.2354, -1.5122, 7.0334], [8.0543, -4.1057, 7.1379], [10.572, -6.0423, 7.4587], [5.5366, -3.6848, 9.0552], [10.4919, -3.6737, 6.5], [11.6731, -1.9442, 7.6713], [12.8542, -0.2146, 8.8426], [15.3672, -3.6737, 6.5], [16.5484, -1.9442, 7.6713], [17.7295, -0.2146, 8.8426], [9.16, 3.8946, 6.5], [10.3412, 5.6241, 7.6713], [3.1036, -0.2146, 8.8426], [5.6166, -3.6737, 6.5], [6.7978, -1.9442, 7.6713], [7.9789, -0.2146, 8.8426], [12.9268, -5.6404, 9.338], [10.4236, -0.6349, 9.4485], [12.9456, -2.5766, 9.7449], [12.7754, -0.225, 11.3547], [10.4453, -2.1888, 11.5867], [14.1298, -4.6414, 11.5704], [11.7767, -6.6383, 12.1776], [12.0957, -4.3132, 13.7251], [3.2429, 1.3759, 13.7853], [11.6768, -1.1132, 13.8816], [14.4987, -3.4072, 14.0872], [6.752, 1.9232, 9.3456], [15.3052, -0.6184, 9.4358], [6.7358, 4.9863, 9.7352], [17.6807, -0.2306, 11.41], [15.411, -2.1245, 11.6384], [7.9536, 2.8808, 11.6446], [5.5923, 0.837, 12.1257], [5.8469, 2.9995, 13.7439], [8.0357, 1.3328, 13.8288], [16.6348, -1.8805, 14.2579], [8.2079, 4.3303, 14.1769], [11.6085, 1.9374, 9.3372], [9.0837, 6.9473, 9.4447], [11.6054, 4.986, 9.7499], [3.0395, -0.2305, 11.365], [9.1389, 5.4157, 11.595], [12.8219, 2.8957, 11.6235], [10.4308, 0.902, 12.2027], [10.566, 3.1348, 13.7488], [12.8105, 1.3449, 13.8144], [1.8309, -1.0057, 13.8689], [13.0606, 4.2356, 14.1299], [16.5254, 1.9439, 9.36], [5.5535, -0.6331, 9.4449], [8.0747, -2.5882, 9.7443], [7.9777, -0.2613, 11.3734], [5.5902, -2.1649, 11.5977], [9.2596, -4.92, 11.9288], [15.2309, 0.8787, 11.9166], [7.0008, -4.437, 13.7228], [8.1654, -6.8244, 14.1098], [6.7654, -1.1399, 13.8902], [9.6081, -3.2739, 14.1603], [-0.5113, 1.5014, 14.695], [4.3169, 1.5039, 9.9845], [11.7012, -4.307, 11.1693], [12.9691, -2.5126, 12.2925], [14.3048, -0.7665, 13.5739], [9.2027, 1.5054, 9.9899], [5.5164, 3.2166, 11.1633], [6.7607, 4.9964, 12.2241], [7.7899, 6.807, 13.6427], [14.052, 1.5425, 9.9229], [10.397, 3.235, 11.1557], [11.5511, 5.0111, 12.3103], [4.3526, -0.8364, 13.5503], [10.5044, -6.0528, 10.0411], [6.8719, -4.325, 11.1354], [8.0613, -2.6192, 12.3078], [9.2397, -0.8446, 13.5581]]}}}, "across [-111]": {"the hops in one period of r²SCAN's route, each in some orientation and sense": [5, 1], "limiting hop": {"r²SCAN": 5, "PBEsol": 5, "RPBE": 5}, "migration barrier, eV": {"r²SCAN": 1.0, "PBEsol": 0.98, "RPBE": 0.78, "spread": "0.22 eV, or 24% of their mean size"}, "activation energy, with its formation, eV": {"PBEsol": 1.15, "RPBE": 0.96, "spread": "0.19 eV, or 18% of their mean size"}, "rates": {"r²SCAN unstable mode, i THz": 1.3, "r²SCAN Vineyard prefactor from form 1, in the fixed cell, THz": 68.0, "log10 of the passages over one such saddle each way, per second, over the number of defects in the lowest form": {"100 °C": {"r²SCAN": 0.4, "PBEsol": 0.6, "RPBE": 3.3, "spread": 2.9}, "300 °C": {"r²SCAN": 5.1, "PBEsol": 5.2, "RPBE": 7.0, "spread": 1.9}, "400 °C": {"r²SCAN": 6.4, "PBEsol": 6.5, "RPBE": 8.0, "spread": 1.6}}}, "log10 of the defect's own diffusion coefficient at 300 °C, in cm²/s": {"r²SCAN": -9.1, "PBEsol": -9.0, "RPBE": -7.3}, "log10 of δD, in cm³/s": {"100 °C": {"PBEsol": -24.0, "RPBE": -21.4, "spread": 2.6}, "300 °C": {"PBEsol": -18.6, "RPBE": -16.9, "spread": 1.7}, "400 °C": {"PBEsol": -17.1, "RPBE": -15.6, "spread": 1.5}}, "limiting saddle, in r²SCAN": {"moving atoms": [{"element": "Al", "off the straight line": 0.32, "neighbours": {"Al": "1 at 2.60, 1 at 2.66, 1 at 2.73, 1 at 2.86, 1 at 2.92, 1 at 2.98", "Cu": "1 at 2.70, 1 at 3.12"}}, {"element": "Al", "off the straight line": 0.28, "neighbours": {"Al": "1 at 2.60, 1 at 2.66, 2 at 2.67", "Cu": "1 at 2.94"}}], "structure": {"elements, in order": "Al20Cu12Al45Cu16", "positions": [[1.8424, 0.4244, 6.7126], [14.1107, -1.5122, 7.0334], [12.9296, -4.1057, 7.1379], [4.3648, 1.526, 7.4587], [10.4119, -3.6848, 9.0552], [6.7177, 0.4244, 6.7126], [7.9035, 6.0561, 7.0334], [6.7224, 3.4626, 7.1379], [9.2401, 1.526, 7.4587], [15.2872, -3.6848, 9.0552], [11.593, 0.4244, 6.7126], [4.3601, -1.5122, 7.0334], [11.5977, 3.4626, 7.1379], [14.1154, 1.526, 7.4587], [9.08, 3.8835, 9.0552], [16.4683, 0.4244, 6.7126], [9.2354, -1.5122, 7.0334], [8.0543, -4.1057, 7.1379], [10.572, -6.0423, 7.4587], [5.5366, -3.6848, 9.0552], [10.4919, -3.6737, 6.5], [11.6731, -1.9442, 7.6713], [12.8542, -0.2146, 8.8426], [15.3672, -3.6737, 6.5], [16.5484, -1.9442, 7.6713], [17.7295, -0.2146, 8.8426], [9.16, 3.8946, 6.5], [10.3412, 5.6241, 7.6713], [3.1036, -0.2146, 8.8426], [5.6166, -3.6737, 6.5], [6.7978, -1.9442, 7.6713], [7.9789, -0.2146, 8.8426], [12.9228, -5.6431, 9.3154], [10.434, -0.6134, 9.4422], [12.9523, -2.5897, 9.7491], [12.8532, -0.2499, 11.3514], [10.476, -2.1519, 11.5982], [14.0879, -4.7556, 11.5991], [11.7188, -6.6455, 12.1798], [11.9473, -4.3927, 13.7497], [2.7958, 1.3494, 13.9282], [11.6718, -1.0949, 13.8806], [6.7484, 1.9481, 9.3482], [15.3025, -0.6078, 9.4235], [6.7063, 4.9558, 9.8248], [17.6894, -0.2628, 11.3787], [15.3621, -2.1197, 11.5639], [7.8999, 2.8738, 11.6741], [5.6815, 0.7202, 11.757], [5.4878, 1.7933, 14.1127], [8.3155, 1.4285, 13.8794], [16.485, -1.079, 14.0118], [8.4353, 4.2699, 14.1409], [11.6286, 1.95, 9.3615], [9.0853, 6.9427, 9.4357], [11.6023, 4.9993, 9.7633], [3.0142, -0.1909, 11.3657], [9.1011, 5.4312, 11.5927], [12.8157, 2.9398, 11.6332], [10.5343, 0.9189, 12.1554], [10.8279, 3.1039, 13.7869], [12.9845, 1.375, 13.8134], [1.8803, -1.1801, 13.9175], [13.2307, 4.4123, 14.1011], [16.4986, 1.9367, 9.3491], [5.5374, -0.6201, 9.3702], [8.0757, -2.5746, 9.7623], [8.1227, -0.2558, 11.3536], [5.6095, -2.1077, 11.5561], [9.2619, -4.6852, 11.6423], [15.3397, 0.8991, 12.1759], [7.0958, -4.4702, 13.7736], [9.2777, -6.2143, 13.8483], [6.7954, -0.8683, 13.822], [9.5765, -3.3132, 14.1396], [17.1289, -3.4009, 15.1649], [14.776, -3.4797, 13.9011], [4.2951, 1.5464, 9.9277], [11.7092, -4.3144, 11.1546], [12.9542, -2.5923, 12.3206], [14.1108, -0.8328, 13.5047], [9.2145, 1.5383, 9.982], [5.4546, 3.1837, 11.3151], [6.6743, 4.9546, 12.4056], [7.8892, 6.7632, 13.5352], [14.0787, 1.5261, 9.9947], [10.3753, 3.2672, 11.202], [11.6214, 5.0614, 12.3032], [4.3668, -0.605, 13.5659], [10.5186, -6.0592, 9.9885], [6.8491, -4.3023, 11.163], [8.0283, -2.5572, 12.3378], [9.2941, -0.8313, 13.5507]]}}}}, "for reference, copper's adatom on (111), calculated alike": {"migration barrier, eV": {"r²SCAN": 0.05, "PBEsol": 0.05, "RPBE": 0.05}, "activation energy, with its formation, eV": {"r²SCAN": 0.94, "PBEsol": 0.99, "RPBE": 0.75}}, "doubts": ["Some of these results are doubtful; see the notes after them."], "notes_on_the_results": {"doubts": ["In r²SCAN the Al adatom on (211) forms for under 0.15 eV, so in equilibrium this face wouldn't stay as it was cut.", "In r²SCAN the Cu adatom on (211) forms for under 0.15 eV, so in equilibrium this face wouldn't stay as it was cut."]}, "run_times": ["r²SCAN relaxation of the crystal, and its stresses in each functional, in the DFT code (6 atoms): 61 s on 16 vCPUs (AMD EPYC).", "r²SCAN relaxation of the clean face in the DFT code (23 atoms): 17 s on 16 vCPUs (AMD EPYC).", "r²SCAN relaxation, 4 runs (92 to 93 atoms): 69 to 127 s each on 16 vCPUs (AMD EPYC 9755, Intel Xeon, Intel Xeon 6975P-C, Intel Xeon Platinum 8488C).", "r²SCAN single point, with a search for lower electronic states, in the DFT code, 11 runs (92 to 93 atoms): 18 to 26 s each on one H100.", "PBEsol single point, with a search for lower electronic states, in the DFT code, 11 runs (92 to 93 atoms): 11 to 22 s each on one H100.", "RPBE single point, with a search for lower electronic states, in the DFT code, 11 runs (92 to 93 atoms): 13 to 35 s each on one H100.", "r²SCAN vibrations in the DFT code (92 atoms): 133 s on one H100.", "search for forms and paths on a learned potential (93 atoms): 725 s on 16 vCPUs (AMD EPYC).", "r²SCAN single points on proposed structures in the DFT code, 5 runs (93 atoms): 83 to 382 s each on 16 vCPUs (AMD EPYC, AMD EPYC 9R45, Intel Xeon, Intel Xeon 6975P-C, Intel Xeon Platinum 8375C).", "r²SCAN climbing-image elastic band in the DFT code, 6 runs (93 atoms): 431 to 859 s each on 16 vCPUs (AMD EPYC, Intel Xeon, Intel Xeon 6975P-C).", "r²SCAN relaxation, 2 runs (93 atoms): 12 to 13 s each on one H100.", "r²SCAN climbing-image elastic band in the DFT code, 3 runs (93 atoms): 42 to 58 s each on one H100.", "r²SCAN vibrations, for some of the atoms, in the DFT code, 12 runs (93 atoms): 114 to 161 s each on one H100."]}